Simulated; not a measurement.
{"formula": "SnO2", "space_group": "Pa-3", "property": "point defect", "of": {"defect": "C on O's site"}, "method": {"name": "r²SCAN supercell at one k-point, searched from several starting structures in PBEsol, corrected for its size, and set against HSE06's band edges", "program": "VASP 6.6.1, with our DFT code for the band edges and the permittivity, and pydefect 0.10.1 for the correction", "known_error": "Twenty-four acceptors' levels were 0.26 eV from measured ones on average, and mostly too deep; formation energies were 0.5 eV off for Schottky and Frenkel pairs, nearly all in halides, and a like calculation of neutral oxygen vacancies was 0.8 eV off."}, "notes": ["No charge more positive than +4 was calculated, though it may reach one, so a level may be missing, and the formation energy too high. Only the nearest neighbours are listed, so longer bonds may be left out. HSE06 often makes so wide a gap too narrow, by a few tenths of an eV or, in the widest, by over 2 eV, so levels may lie further from one edge or both than is given, and one just inside the true gap may be missed. The edges' error also passes into the formation energies of charged states, and of those with a shallow or localised carrier.", "The remaining notes are on the crystal's structure and ground state.", "The gap of an oxide of Zn, Cd, In or tetravalent Sn in r²SCAN is often half the real one."], "caution": "Some of these results are doubtful; see the notes after them.", "structure": {"cell": {"a": 5.101}, "sites": [["Sn", "4a", 0, 0, 0], ["O", "8c", 0.3397, 0.3397, 0.3397]], "relaxed_in": "r²SCAN", "starting_structure": "a calculated one from the Materials Project"}, "values": {"host_band_gap_eV": 2.57, "stable_charges": [4, 3, 2, 1, 0], "further_charges_may_be_stable": true, "transition_levels": [{"charges": "+4/+3", "above_valence_band_eV": 2.48, "below_conduction_band_eV": 0.09, "kind": "shallow donor"}, {"charges": "+3/+2", "above_valence_band_eV": 2.52, "below_conduction_band_eV": 0.05, "kind": "shallow donor"}, {"charges": "+2/+1", "above_valence_band_eV": 2.54, "below_conduction_band_eV": 0.02, "kind": "shallow donor"}, {"charges": "+1/0", "above_valence_band_eV": 2.56, "below_conduction_band_eV": 0.01, "kind": "shallow donor"}], "formation_energy_with_fermi_level_at_valence_band_top_eV": {"+4": -6.13, "+3": -3.65, "+2": -1.14, "+1": 1.41, "0": 3.97}, "formation_energy_with_fermi_level_in_mid_gap_eV": null, "growth_for_these_energies": {"favours_the_defect": "most", "chemical_potentials_from_elements_at_0_K_eV": {"C": 0.0, "O": -2.49}, "in_equilibrium_with": ["elemental C", "solid Sn₃O₄ (structure by analogy)"]}}, "ground_state": {"method": "r²SCAN", "program": "our DFT code", "energy_above_hull_meV_per_atom": 99, "magnetic_order": "none"}, "notes_on_the_results": {"notes": ["Charges from +4 to −2 were calculated, in a supercell of 96 atoms whose images lie 10.2 Å apart. There, at one mean-value k-point, away from Γ, VASP relaxed 22 defect structures with PBEsol, and then, with r²SCAN, the best at each charge that the defect held. A relaxation stops, often at its first step in the second functional, once it is predicted to gain under 4 meV more in the first or 8 meV in the second, and that gain is counted. One that runs out of steps may have up to 50 meV left. The size correction (after Kumagai and Oba) uses a static permittivity of 21.", "Aligned by the mean electrostatic potential, HSE06's valence-band top lies 0.85 eV below r²SCAN's, and its conduction-band bottom 0.09 eV above r²SCAN's, whose gap is 1.62 eV with the supercell's settings. These values leave out spin–orbit coupling, which hardly changes the ground state's gap. Unless it is said below, a deep level stays put while those edges move, so its depth changes by that edge's shift.", "The level (+4/+3) is shallow: no deeper state of its electron was found by a search that began in PBEsol, and a hydrogen-like model with a calculated band mass of 0.18 free-electron masses binds it by roughly 0.093 eV. The level (+3/+2) is shallow: no deeper state of its electron was found by a search that began in PBEsol, and a hydrogen-like model with a calculated band mass of 0.18 free-electron masses binds it by roughly 0.052 eV. The level (+2/+1) is shallow: no deeper state of its electron was found by a search that began in PBEsol, and a hydrogen-like model with a calculated band mass of 0.18 free-electron masses binds it by roughly 0.023 eV. The level (+1/0) is shallow: no deeper state of its electron was found by a search that began in PBEsol, and a hydrogen-like model with a calculated band mass of 0.18 free-electron masses binds it by under 0.01 eV.", "At a charge of +4, it has 3 O at 1.40 Å and 1 Sn at 2.12 Å, where O had 3 Sn at 2.08 Å (of which 2 Sn are now 3.15 to 3.81 Å away), and lies 1.9 Å off the site, and one O atom has moved 1.2 Å towards the defect's site.", "At a charge of 0 it or the atoms near it can rearrange, but the best such structure that was found misses being stable by 0.20 eV where it comes nearest: it has 1 O at 1.51 Å and 3 Sn at 2.17 Å, where O had 3 Sn at 2.08 Å, and lies 0.6 Å off the site.", "These numbers aren't settled, and are only for information. In mid-gap the formation energy came out at −0.99 eV.", "With the Fermi level at the valence-band top, the formation energy is 7.55 eV at a charge of −1 and 11.31 eV at −2. By these runs those charges are never stable, and in a larger cell the defect may not keep them.", "O₂ is taken as no richer than at 1000 K and 1 bar, and all else is at 0 K. With the Fermi level less than 1.53 eV above the valence-band top its energy is below zero, so it would form until it had pushed the Fermi level back.", "The remaining notes are on the crystal's structure and ground state.", "The crystal lies 99 meV per atom above another structure of this formula, one from the Materials Project in space group P4_2/mnm."]}, "run_times": {"this_property": ["Our DFT code, r²SCAN single point (12 atoms, 5×5×5 k-mesh): 7 s on 4 vCPUs (Intel Xeon).", "Our DFT code, HSE06 single point with band energies (12 atoms, 5×5×5 k-mesh, bands at 1 k-point): 22 s on 16 vCPUs (Intel Xeon).", "Our DFT code, r²SCAN single point with band energies (12 atoms, 128 k-points, bands at 4 k-points): 6 s on 4 vCPUs (Intel Xeon).", "Our DFT code, r²SCAN DFPT Γ-point phonons, permittivity and Born charges with their ground state (12 atoms, 108 k-points, further k-points of its own for the field's response): 27 s on 16 vCPUs (AMD EPYC).", "pydefect, finite-size charge corrections, 26 runs: 2 to 4 s each on 4 vCPUs, summing to 66 s.", "Its runs, timed or not, include those on the perfect crystal, and any on an element, but not those behind its hull of competing phases."]}}